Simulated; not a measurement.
{"formula": "Mn3Sb(PO4)4", "space_group": "Cm", "property": "orbital make-up of the electronic states", "method": {"name": "r²SCAN+U (U = 1.7 eV on Mn), with Löwdin's projections of the states", "program": "our DFT code", "known_error": "In our tests on eleven compounds of Cr to Ni, VASP's U, which acts on other orbitals than our DFT code's, gave the d states 1 to 9 points more of the valence edge, in one made the lowest empty state another band's, and moved the d states' centre up by up to 0.4 eV and the anion's p down by up to 0.6 in the five where those were compared, while another choice of orbitals often changes a share by 10 to 60% of itself."}, "notes": ["Our DFT code projects the states on free atoms' orbitals, made orthogonal by Löwdin's method, and our own script averages over energy, so counts and shares are approximate.", "A shell's centre is the mean energy of the middle 80% of its filled states, over all its element's atoms, and its marks are the means around their 10% and 90% points. Its count includes its share of the bonds, so a formally empty shell has one too.", "Energies are from the Fermi level, and states are counted down to −12 eV, or −17 for Sb 5s. A shell may have gaps between its marks, so its centre is a mean and needn't be a level. Weight in a distant band can pull a mark far out, and the centre too.", "The U lowers the filled states of the shell that it acts on and raises the empty ones, so these figures depend on its size.", "Densities of states are of both spins, and are converged to about 5%, except beside narrow peaks and in dips. Those at the Fermi level are averaged over about 0.1 eV, so beside a steep edge they take in its tail.", "The rest of the states lies in shells that aren't named, such as most elements' outer s, or in no orbital, as between the atoms. Most metals' empty p shells aren't projected on, so their neighbours' counts and shares take in part of that weight.", "These states are calculated without spin–orbit coupling, which would split Sb 5p.", "The remaining notes are on the crystal's structure and ground state.", "r²SCAN+U can choose the wrong magnetic order, or give one to a crystal that really has none."], "caution": "Some of these results are doubtful; see the notes after them.", "values": {"filled_shells": {"Mn 3d": {"electrons_per_atom": 5.0, "centre_eV": -3.95, "lower_mark_eV": -6.7, "upper_mark_eV": -1.6}, "Sb 5s": {"electrons_per_atom": 1.3, "centre_eV": -8.16, "lower_mark_eV": -12.5, "upper_mark_eV": -0.9}, "Sb 5p": {"electrons_per_atom": 1.2, "centre_eV": -7.24, "lower_mark_eV": -10.2, "upper_mark_eV": -3.8}, "P 3p": {"electrons_per_atom": 1.0, "centre_eV": -6.81, "lower_mark_eV": -8.2, "upper_mark_eV": -4.0}, "O 2p": {"electrons_per_atom": 5.0, "centre_eV": -4.68, "lower_mark_eV": -8.2, "upper_mark_eV": -2.2}}, "states_at_the_fermi_level_per_eV_per_atom": 0.12, "mean_states_per_eV_per_atom_in_ranges_from_the_fermi_level": {"−1.5 to 0 eV": 0.097, "−0.3 to 0 eV": 0.086, "0 to 0.3 eV": 0.069, "0 to 1.5 eV": 0.055}, "shares_at_the_fermi_level_percent": {"Mn 3d": 54, "O 2p": 38, "P 3p": 1, "Sb 5s": 1, "the rest": 7}, "states_at_the_fermi_level_per_eV_per_atom_of_its_element": {"Mn 3d": 0.54, "Sb 5s": 0.016, "Sb 5p": 0.008, "P 3p": 0.007, "O 2p": 0.07}}, "structure": {"cell": {"a": 9.763, "b": 12.177, "c": 10.83, "beta": 114.83}, "sites": [["Mn", "2a", 0, 0, 0], ["Mn", "2a", 0.4829, 0, 0.9947], ["Mn", "4b", 0.1204, 0.2491, 0.4314], ["Mn", "4b", 0.2017, 0.2516, 0.9277], ["Sb", "2a", 0.4245, 0, 0.5014], ["Sb", "2a", 0.9049, 0, 0.5063], ["P", "2a", 0.0492, 0, 0.3148], ["P", "2a", 0.1646, 0, 0.8143], ["P", "2a", 0.5258, 0, 0.2942], ["P", "2a", 0.6646, 0, 0.8145], ["P", "4b", 0.0498, 0.2487, 0.1097], ["P", "4b", 0.4557, 0.2382, 0.6314], ["O", "2a", 0.016, 0, 0.8321], ["O", "2a", 0.1256, 0, 0.6616], ["O", "2a", 0.2206, 0, 0.3504], ["O", "2a", 0.4167, 0, 0.1469], ["O", "2a", 0.5173, 0, 0.8297], ["O", "2a", 0.6245, 0, 0.6559], ["O", "2a", 0.6864, 0, 0.3123], ["O", "2a", 0.965, 0, 0.1619], ["O", "4b", 0.0034, 0.2537, 0.7839], ["O", "4b", 0.0053, 0.0974, 0.3841], ["O", "4b", 0.0894, 0.3489, 0.0432], ["O", "4b", 0.0873, 0.1491, 0.0386], ["O", "4b", 0.0926, 0.2582, 0.6015], ["O", "4b", 0.1463, 0.2457, 0.2617], ["O", "4b", 0.2642, 0.3995, 0.8792], ["O", "4b", 0.2626, 0.101, 0.8833], ["O", "4b", 0.336, 0.3235, 0.5502], ["O", "4b", 0.3615, 0.1272, 0.5739], ["O", "4b", 0.3826, 0.2517, 0.0853], ["O", "4b", 0.4919, 0.0957, 0.3803]], "relaxed_in": "r²SCAN+U (U = 1.7 eV on Mn)", "starting_structure": "a calculated one from the Materials Project"}, "ground_state": {"method": "r²SCAN+U", "program": "our DFT code", "energy_above_hull_meV_per_atom": 69, "magnetic_order": "antiferromagnetic", "kind_of_order_is_decided_in_this_method": false}, "notes_on_the_results": {"notes": ["What a shell has below the lowest energy that is counted, as in the 2s bands of N, O and F, is left out, so its count can be short. That limit may run through a band here, so the marks and centres of Sb 5p may depend on it.", "Within 1.5 eV of the Fermi level the density of states, per eV and atom and averaged over about 0.1 eV, is highest (0.24) at −1.45 eV. Within 1.5 eV of the Fermi level it is lowest (0.000) at +1.30 eV.", "The remaining notes are on the crystal's structure and ground state.", "The magnetic order is undecided, since the lowest states are too close to rank with confidence.", "The electrons with a U may settle in several states, and this is the lowest that a search found in this cell.", "The crystal comes out as a metal with its U, which suits insulators: a U favours moments, and an order of charges or orbitals that would open a gap can be missed.", "The ground state leaves out spin–orbit coupling, which would change its few states at the Fermi level."]}, "run_times": {"this_property": ["Our DFT code, r²SCAN+U single point with density of states (96 atoms, 4×4×4 k-mesh, 7×7×7 k-mesh for the density of states, spin-polarised): 66 min on 32 vCPUs (Intel Xeon)."]}}